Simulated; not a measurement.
{"material": "amorphous In₉₄Zn₆ oxide", "family": "amorphous oxide semiconductors", "design": {"base": "In", "second": "Zn", "second_percent": 6, "third": null, "third_percent": 0, "fourth": null, "fourth_percent": 0}, "nominal_atomic_percent": {"In": 38.06, "O": 59.51, "Zn": 2.43}, "method": "One cell of this glass, which learned potentials quenched from the melt and DFT then relaxed. One cell's values scatter about the glass's. Springs kept the hot anions from pairing. So fast a quench leaves more disorder than a real glass has, and the composition may really crystallise or unmix. VASP then calculated the cells in r²SCAN+rVV10 at one k-point, without spin. A learned potential proposes how the ions follow a strain or a field, and directions in which it slides are pinned. That can leave one cell's modulus a fifth too high. The moduli are Voigt's averages, an upper bound. Neighbours are counted within 1.32 times the cation's usual distance to its three nearest anions, and their means are over the cations. The mean bond length averages each kind of bond's median. The formation energy is from the elements' crystals and molecules, with no correction. The electrons' responses are plain r²SCAN's. The spectrum is of independent electrons on a finer mesh, with the empty bands raised by HSE06's shift. Tauc's line is fitted where α is 30,000 to 200,000 per cm, and no gap is given where it ends well below the cells' lowest transitions. The index is at 633 nm, from ε∞ in a finite field, with that spectrum's dispersion.", "check_against_measurements": {"summary": "Against measurements on dense films and bulk glasses of oxides and oxynitrides, this method's mean error, and its root-mean-square error in a change, were: density 1% low and 5% (45 cases); Young's modulus 18% low and 21% (29 cases); index 1% high and 3% (34 cases); dielectric constant κ 3% low and 37% (76 cases); Tauc gap 13% low and 23% (31 cases, and 1 with no value). Over amorphous materials of all sorts, they were 1% high and 2% for 50 bond lengths, and 1% high and 13% for 53 coordination numbers. No formation energy or thermal conductivity was compared.", "properties": {"density": {"bar": "met", "least_change_taken_as_resolved": "12%"}, "Young's modulus": {"bar": "missed, with an error in a change of 21% (23% among films), against a bar of 11% and 64% for predicting no change", "least_change_taken_as_resolved": "26%"}, "refractive index": {"bar": "missed, with an error in a change of 4.1% among films, against a bar of 3.5% and 19% for predicting no change", "least_change_taken_as_resolved": "7%"}, "dielectric constant κ": {"bar": "missed, with an error in a change of 37% (45% among films), against a bar of 15% and 90% for predicting no change", "least_change_taken_as_resolved": "57%"}, "mean bond length": {"bar": "missed, with an error in a change of 2.7% among films, against a bar of 2% and 22% for predicting no change", "least_change_taken_as_resolved": "4%"}, "mean coordination number": {"bar": "missed, with an error in a change of 13% (15% among films), against a bar of 10% and 69% for predicting no change", "least_change_taken_as_resolved": "17%"}}}, "atoms_in_the_cell": {"In": 38, "O": 59, "Zn": 2}, "density_g_per_cm3": 6.653, "youngs_modulus_gpa": 95.548, "mean_coordination": 5.5, "mean_bond_length_angstrom": 2.151, "formation_energy_ev_per_atom": -1.746, "bulk_modulus_gpa": 96.588, "shear_modulus_gpa": 35.782, "failures": [], "structure_from_the_learned_potential": {"cubic_cell_side_angstrom": 11.104, "positions_angstrom": {"In": [[10.065, 6.428, 7.631], [10.44, 8.419, 5.435], [1.747, 10.126, 0.189], [2.974, 2.166, 4.442], [1.413, 2.125, 10.467], [4.697, 10.934, 10.336], [1.131, 5.338, 4.522], [10.34, 2.98, 5.335], [8.565, 6.015, 4.295], [2.057, 4.925, 1.093], [4.154, 2.364, 1.476], [7.555, 6.329, 9.621], [4.64, 4.979, 10.172], [10.503, 7.388, 10.632], [0.796, 7.765, 2.637], [3.408, 10.256, 3.197], [0.397, 0.048, 4.94], [10.005, 1.433, 8.538], [0.495, 1.994, 2.43], [2.481, 8.508, 6.142], [5.608, 0.607, 7.387], [2.337, 1.052, 7.431], [5.236, 6.979, 7.152], [6.799, 5.64, 1.439], [10.076, 4.929, 1.697], [7.585, 3.692, 7.058], [8.323, 0.178, 5.177], [7.802, 9.513, 8.4], [6.929, 3.331, 3.871], [8.812, 8.994, 2.453], [1.18, 4.374, 8.071], [4.29, 7.857, 0.848], [4.382, 3.615, 6.944], [6.399, 0.134, 2.429], [6.947, 2.14, 10.198], [4.289, 5.391, 3.842], [9.534, 10.939, 0.058], [5.865, 8.272, 3.829]], "O": [[7.976, 10.527, 1.288], [10.111, 1.288, 3.955], [3.267, 7.387, 7.646], [0.484, 6.37, 1.005], [3.252, 3.592, 11.053], [6.22, 2.494, 8.182], [1.279, 7.491, 4.775], [3.644, 9.209, 10.561], [2.79, 3.137, 8.217], [9.033, 2.033, 6.795], [8.547, 4.14, 5.191], [0.305, 0.636, 0.695], [2.319, 8.963, 1.884], [8.931, 1.725, 10.349], [1.801, 0.506, 3.473], [0.88, 0.496, 8.872], [5.155, 5.157, 8.172], [4.072, 1.616, 6.146], [0.09, 4.872, 6.354], [0.093, 3.035, 9.14], [3.132, 6.342, 10.843], [5.986, 3.835, 5.666], [0.585, 6.085, 9.071], [5.713, 1.246, 0.591], [6.443, 4.099, 10.835], [7.215, 1.364, 3.917], [0.969, 8.751, 9.938], [1.143, 2.001, 5.825], [5.548, 6.625, 5.146], [8.916, 7.161, 5.978], [2.482, 3.007, 2.58], [2.401, 5.912, 2.91], [7.644, 7.277, 2.894], [1.756, 10.401, 6.343], [2.935, 0.827, 0.152], [0.4, 3.511, 0.861], [6.57, 11.032, 9.381], [9.557, 10.466, 9.057], [5.917, 6.692, 10.925], [7.055, 10.501, 6.664], [6.578, 7.846, 8.37], [8.152, 4.529, 2.589], [3.919, 0.154, 8.435], [8.818, 6.05, 0.301], [8.503, 5.072, 8.252], [10.636, 9.311, 3.579], [0.328, 8.144, 7.232], [5.082, 6.721, 2.412], [10.225, 8.987, 0.879], [5.332, 3.956, 2.626], [4.472, 0.998, 3.133], [10.417, 6.358, 3.396], [7.405, 9.781, 3.895], [9.113, 7.737, 9.095], [5.141, 9.504, 2.118], [4.048, 9.07, 4.778], [3.074, 4.328, 5.234], [9.928, 10.38, 6.129], [0.001, 3.808, 3.54]], "Zn": [[2.25, 7.383, 9.328], [0.222, 9.731, 8.338]]}}, "structure_relaxed_by_dft": {"cubic_cell_side_angstrom": 11.072, "positions_angstrom": {"In": [[10.041, 6.406, 7.615], [10.408, 8.389, 5.413], [1.735, 10.094, 0.169], [2.96, 2.169, 4.43], [1.419, 2.129, 10.432], [4.687, 10.883, 10.316], [1.132, 5.339, 4.51], [10.306, 2.983, 5.323], [8.506, 6.007, 4.301], [2.05, 4.905, 1.098], [4.144, 2.35, 1.468], [7.522, 6.322, 9.591], [4.617, 4.956, 10.131], [10.48, 7.352, 10.6], [0.788, 7.765, 2.618], [3.403, 10.236, 3.191], [0.392, 0.044, 4.916], [9.97, 1.43, 8.517], [0.488, 1.996, 2.415], [2.473, 8.481, 6.136], [5.581, 0.587, 7.362], [2.327, 1.039, 7.419], [5.235, 6.961, 7.118], [6.776, 5.616, 1.426], [10.041, 4.924, 1.704], [7.549, 3.681, 7.036], [8.308, 0.181, 5.173], [7.787, 9.485, 8.369], [6.907, 3.315, 3.85], [8.797, 8.952, 2.446], [1.191, 4.365, 8.043], [4.26, 7.829, 0.851], [4.372, 3.596, 6.931], [6.389, 0.131, 2.416], [6.923, 2.13, 10.161], [4.282, 5.37, 3.834], [9.512, 10.91, 0.063], [5.853, 8.251, 3.812]], "O": [[7.948, 10.466, 1.267], [10.076, 1.295, 3.942], [3.264, 7.342, 7.622], [0.482, 6.349, 1.02], [3.234, 3.565, 11.008], [6.181, 2.485, 8.148], [1.288, 7.484, 4.746], [3.626, 9.157, 10.505], [2.792, 3.12, 8.222], [8.987, 2.013, 6.771], [8.517, 4.132, 5.184], [0.307, 0.637, 0.694], [2.327, 8.944, 1.871], [8.906, 1.732, 10.333], [1.798, 0.513, 3.458], [0.886, 0.487, 8.873], [5.159, 5.143, 8.14], [4.055, 1.605, 6.129], [0.084, 4.865, 6.337], [0.086, 3.032, 9.095], [3.115, 6.31, 10.817], [5.953, 3.832, 5.63], [0.583, 6.056, 9.062], [5.71, 1.239, 0.595], [6.417, 4.082, 10.8], [7.217, 1.357, 3.89], [0.956, 8.721, 9.901], [1.129, 1.997, 5.819], [5.575, 6.592, 5.122], [8.87, 7.158, 5.98], [2.473, 3.015, 2.57], [2.407, 5.904, 2.9], [7.613, 7.25, 2.866], [1.765, 10.378, 6.309], [2.942, 0.814, 0.175], [0.388, 3.501, 0.843], [6.556, 11.002, 9.352], [9.53, 10.439, 9.037], [5.885, 6.677, 10.891], [7.035, 10.46, 6.637], [6.538, 7.843, 8.36], [8.127, 4.504, 2.578], [3.9, 0.126, 8.418], [8.79, 6.029, 0.294], [8.462, 5.069, 8.22], [10.615, 9.325, 3.575], [0.342, 8.102, 7.202], [5.065, 6.705, 2.409], [10.232, 8.95, 0.895], [5.311, 3.944, 2.603], [4.471, 1.009, 3.142], [10.362, 6.375, 3.409], [7.401, 9.745, 3.891], [9.087, 7.723, 9.068], [5.124, 9.485, 2.1], [4.047, 9.041, 4.772], [3.057, 4.327, 5.241], [9.91, 10.346, 6.138], [11.072, 3.817, 3.523]], "Zn": [[2.263, 7.374, 9.31], [0.202, 9.696, 8.301]]}}, "run_times": ["melt and quench on the learned potential PET-MAD-S 1.6, 6 runs (99 to 101 atoms): 9,926 to 15,269 s each on 4 vCPUs (AMD EPYC, Intel Xeon).", "r²SCAN+rVV10 relaxation in VASP, 6 runs (99 to 101 atoms): 712 to 2,243 s each on 16 vCPUs (AMD EPYC, Intel Xeon).", "r²SCAN response to a field in VASP, 4 runs (99 to 101 atoms): 1,720 to 2,688 s each on 16 vCPUs (AMD EPYC, Intel Xeon).", "r²SCAN+rVV10 force constants in VASP, 4 runs (99 to 101 atoms): 1,289 to 2,471 s each on 16 vCPUs (AMD EPYC, Intel Xeon).", "r²SCAN+rVV10 elastic constants in VASP, 6 runs (99 to 101 atoms): 2,100 to 3,885 s each on 16 vCPUs (AMD EPYC, Intel Xeon).", "HSE06 levels in VASP, 4 runs (99 to 101 atoms): 229 to 316 s each on 16 vCPUs (AMD EPYC, Intel Xeon).", "r²SCAN optical spectrum in VASP, 4 runs (99 to 101 atoms): 1,306 to 2,535 s each on 16 vCPUs (AMD EPYC, Intel Xeon)."]}